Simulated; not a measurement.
{"formula": "SrCa(CO3)2", "space_group": "Pmc2_1", "property": "doping limits", "method": {"name": "r²SCAN supercells of the charged native defects, at one k-point, corrected for their size, and set against HSE06's band edges", "program": "VASP 6.6.1, with our DFT code for the band edges and the permittivity, and pydefect 0.10.1 for the correction", "known_error": "Where two crystals' limits differed by 0.75 eV or more, the one with the lower value had reached the higher measured carrier density in 26 of 26 p-type pairs, mostly against three oxides, and 36 of 47 n-type ones, and in wide gaps the limits can be too hopeful by 0.7 eV or more."}, "notes": ["A limit is the Fermi level at which the first of these native defects costs nothing, and says nothing of whether a dopant dissolves or is shallow.", "The remaining notes are on the crystal's structure and ground state.", "The gap in r²SCAN is typically 20 to 30% too narrow, by our tests."], "caution": "Some of these results are doubtful; see the notes after them.", "structure": {"cell": {"a": 5.246, "b": 6.393, "c": 7.343}, "sites": [["Sr", "2a", 0, 0.1115, 0], ["Ca", "2b", 0.5, 0.4823, 0.2947], ["C", "2a", 0, 0.4139, 0.5835], ["C", "2b", 0.5, 0.0383, 0.3222], ["O", "2a", 0, 0.2436, 0.6702], ["O", "2b", 0.5, 0.1504, 0.881], ["O", "4c", 0.211, 0.4923, 0.041], ["O", "4c", 0.2884, 0.1372, 0.2967]], "relaxed_in": "r²SCAN", "starting_structure": "a calculated one from the Materials Project"}, "values": {"host_band_gap_eV": 6.79, "p_type_limit_above_valence_band_eV": null, "n_type_limit_below_conduction_band_eV": 2.01, "growth_for_these_limits": "the best for each doping", "are_only_lower_bounds": true}, "ground_state": {"method": "r²SCAN", "program": "our DFT code", "energy_above_hull_meV_per_atom": 3, "magnetic_order": "none"}, "notes_on_the_results": {"notes": ["The limits are from vacancies of Sr, Ca, C and O; the vacancy of a whole CO₃ ion; interstitial Sr, Ca, C and O; the antisites O on Sr, O on Ca, O on C, Sr on O, Ca on O and C on O. Of the sites of O, only three were calculated. Net charges are in brackets, with any spin. With its electrons paired, each is taken at its usual charges, or, if it has none, at growing charges of both signs, up to one that is too great for it, and beyond 4 only as far as its ions' full charges lead. Unpaired electrons are tried where one of those states has a level for them. A listed state needn't be the defect's stable one anywhere in the gap, and at a high charge may include carriers that the host traps beside it. No molecular ion was calculated as an interstitial. The supercell has 80 atoms, and its images lie 10.5 Å apart. There, at one mean-value k-point, away from Γ, VASP relaxed 133 defect structures with PBEsol, and then, with r²SCAN, each defect's best at each charge that it held. A relaxation stops, often at its first step in the second functional, once it is predicted to gain under 4 meV more in the first or 8 meV in the second, and that gain is counted. One that runs out of steps may have up to 50 meV left. The size correction (after Kumagai and Oba) uses a static permittivity of 6.3 to 9.4 by axis.", "Aligned by the mean electrostatic potential, HSE06's valence-band top lies 0.88 eV below r²SCAN's, and its conduction-band bottom 0.43 eV above r²SCAN's, whose gap is 5.48 eV with the supercell's settings. The chemical potentials are bounded by the crystal's competing phases, calculated in our DFT code with r²SCAN at 0 K, and by O₂ at 1000 K and 1 bar, with free energies from CODATA and the NIST-JANAF tables. Any lower form of its own formula is ignored. These energies put the crystal 3 meV per atom above its competing phases of other formulas, which is within the functional's error, so it is taken as level with them, which narrows the chemical potentials' range or fixes them.", "p-type limit: not settled, since a calculation gave no energy for interstitial C (4+), the atoms didn't settle around one form of the O vacancy (2+) and the whole cell rearranged around C on O (4+), which might pin first. The structures that did settle put it at 0.69 eV or more, counted from the valence-band top into the gap. With the Fermi level at that value, the CO₃ vacancy (2+) costs nothing. This is with chemical potentials, counted from the elements at 0 K, of −7.12 eV for Sr, −6.97 eV for Ca, −1.89 eV for C and −1.10 eV for O, in equilibrium with O₂ gas at 1000 K and 1 bar, solid CaCO₃ from the Materials Project, solid SrCO₃ from the Materials Project and solid CO₂ from the Materials Project.", "In that growth, with the Fermi level at the valence-band top, the formation energies, in the order in which the donors would pin it, are −1.37 eV for the CO₃ vacancy (2+), −0.98 eV for the O vacancy (2+), −0.37 eV for Ca on O (4+), 0.02 eV for interstitial Ca (2+), 0.69 eV for interstitial Sr (2+), 1.55 eV for Ca on O (3+, spin 1/2), 3.25 eV for Sr on O (3+, spin 1/2), 1.10 eV for the O vacancy (+, spin 1/2), 2.91 eV for Ca on O (2+), 3.82 eV for C on O (2+), 4.30 eV for Sr on O (2+), 2.91 eV for the CO₃ vacancy (+, spin 1/2), 3.97 eV for interstitial Ca (+, spin 1/2), 4.72 eV for interstitial Sr (+, spin 1/2), 5.29 eV for C on O (+, spin 1/2), 5.52 eV for O on Ca (+, spin 1/2), 7.34 eV for Ca on O (+, spin 1/2) and 8.67 eV for Sr on O (+, spin 1/2). For Sr on O (4+) there is only a rough estimate from PBEsol, by which it would pin the Fermi level later. Around the CO₃ vacancy (2+), its nearest Ca (at first 2.84 Å away) moves about 0.6 Å outwards, and its 2 nearest Sr (at first 3.08 Å away) move about 0.25 Å outwards, counted from where the ion's middle was.", "n-type limit: 2.01 eV, counted from the conduction-band bottom into the gap. With the Fermi level there, the Ca vacancy (2−) costs nothing. This is with chemical potentials, counted from the elements at 0 K, of −3.72 eV for Sr, −3.57 eV for Ca, 0.00 eV for C and −2.86 eV for O, in equilibrium with elemental C, solid CaCO₃ from the Materials Project, solid SrCO₃ from the Materials Project and solid CaO from the Materials Project.", "In that growth, with the Fermi level at the conduction-band bottom, the formation energies, in the order in which the acceptors would pin it, are −4.02 eV for the Ca vacancy (2−), −3.65 eV for interstitial O (2−), −3.54 eV for the Sr vacancy (2−), −5.01 eV for O on Ca (4−), −3.89 eV for the C vacancy (4−), −2.18 eV for O on Ca (3−, spin 1/2), −1.97 eV for the C vacancy (3−, spin 1/2), −0.53 eV for C on O (2−), −0.16 eV for O on Sr (4−), 0.13 eV for C on O (4−), 0.28 eV for C on O (3−, spin 1/2), 0.60 eV for O on Sr (3−, spin 1/2), 0.82 eV for O on Ca (2−), 0.45 eV for interstitial O (−, spin 1/2), 1.21 eV for O on Sr (2−), 2.43 eV for O on C (4−), 2.78 eV for O on C (3−, spin 1/2), 1.07 eV for the Ca vacancy (−, spin 1/2), 1.08 eV for C on O (−, spin 1/2), 3.51 eV for Ca on O (3−, spin 1/2), 6.76 eV for Sr on O (5−, spin 1/2), 4.37 eV for Sr on O (3−, spin 1/2), 3.01 eV for O on C (2−), 6.24 eV for Sr on O (4−), 4.20 eV for Ca on O (2−), 2.41 eV for the Sr vacancy (−, spin 1/2), 5.10 eV for Sr on O (2−), 4.91 eV for O on Ca (−, spin 1/2), 5.53 eV for Ca on O (−, spin 1/2), 5.92 eV for O on Sr (−, spin 1/2), 5.97 eV for O on C (−, spin 1/2) and 6.32 eV for Sr on O (−, spin 1/2). Where a defect costs more at a greater charge, by these energies it never takes that charge with the Fermi level in the gap. For a lower form of O on C (4−) there is only a rough estimate from PBEsol, by which it would pin the Fermi level later. Around the Ca vacancy (2−), its 7 nearest O (at first 2.37 to 2.47 Å away) move by 0.1 to 0.5 Å outwards, and its nearest C (at first 2.85 Å away) moves by under 0.05 Å on average.", "HSE06 often falls short in a gap this wide. DD-RSH-CAM, a hybrid whose exact exchange follows the crystal's screening in r²SCAN, puts the band edges 9.4 eV apart, by our DFT code and without spin–orbit coupling. In oxides that is often 0.5 eV or more too wide. With its edges in place of HSE06's, the same defects would give an n-type limit of 2.78 eV. That can't be trusted across so large a difference, but the limits from HSE06 are probably too hopeful.", "O on Sr (2+), O on Sr (+), O on Ca (2+), O on C (2+), O on C (+), C on O (6+) and C on O (5+) are left out, since each doesn't hold that charge here, and takes electrons from the valence band or from distant atoms. O on C (6−), O on C (5−) and Ca on O (4−) are left out, since each doesn't hold that charge here, and gives electrons to the conduction band or to distant atoms. Whether a defect holds a charge was tested only in PBEsol or r²SCAN, so a state that is left out might be held with the Fermi level between r²SCAN's band edge and HSE06's. One of the runs for each of O on Sr (2+), Sr on O (4+), Ca on O (4+), Ca on O (3+, spin 1/2), C on O (4+), C on O (6+), O on Sr (2−), O on Sr (4−), O on Ca (4−), O on C (4−) and Sr on O (3−, spin 1/2) gave no usable energy, so a cheaper form may have been missed. A hole or an electron in a wide orbital that is made of a band's own states is taken to move with that band's edge from r²SCAN to HSE06. The formation energies above include that change, which is 0.88 eV for O on Ca (+, spin 1/2) and 0.88 eV for the Sr vacancy (−, spin 1/2)."]}, "run_times": {"this_property": ["Our DFT code, r²SCAN single point (20 atoms, 54 k-points): 20 s on 4 vCPUs (AMD EPYC).", "Our DFT code, HSE06 single point with band energies (20 atoms, 24 k-points, bands at 2 k-points): 55 s on 16 vCPUs (AMD EPYC).", "Our DFT code, r²SCAN single point with band energies (20 atoms, 72 k-points, bands at 4 k-points): 20 s on 4 vCPUs (AMD EPYC).", "Our DFT code, r²SCAN DFPT Γ-point phonons, permittivity and Born charges with their ground state (20 atoms, 54 k-points, further k-points of its own for the field's response): 51 s on 16 vCPUs (AMD EPYC).", "pydefect, finite-size charge corrections, 169 runs: 2 to 3 s each on 4 vCPUs, summing to 6.9 min.", "Our DFT code, r²SCAN DFPT permittivity and Born charges with their ground state (20 atoms, 54 k-points, further k-points of its own for the field's response): 14 s on 16 vCPUs (AMD EPYC).", "Our DFT code, RPA@r²SCAN dielectric matrix at one q-point with its ground state (20 atoms, 2 k-points, 1,027 empty bands, 150 eV screening cutoff): 23 s on 16 vCPUs (AMD EPYC).", "Our DFT code, DD-RSH-CAM single point (20 atoms, 24 k-points): 50 s on 16 vCPUs (AMD EPYC).", "Our DFT code, DD-RSH-CAM's screened stand-in single point with band energies (20 atoms, 24 k-points, bands at 2 k-points): 59 s on 16 vCPUs (AMD EPYC).", "Its runs, timed or not, include those on the perfect crystal, and any on an element, but not those behind its hull of competing phases."]}}